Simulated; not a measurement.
{"formula": "Bi2ZnVO6", "space_group": "Cm", "property": "orbital make-up of the electronic states", "method": {"name": "r²SCAN+U (U = 1 eV on V), with Löwdin's projections of the states", "program": "our DFT code", "known_error": "In our tests on eleven compounds of Cr to Ni, VASP's U, which acts on other orbitals than our DFT code's, gave the d states 1 to 9 points more of the valence edge, in one made the lowest empty state another band's, and moved the d states' centre up by up to 0.4 eV and the anion's p down by up to 0.6 in the five where those were compared, while another choice of orbitals often changes a share by 10 to 60% of itself."}, "notes": ["Our DFT code projects the states on free atoms' orbitals, made orthogonal by Löwdin's method, and our own script averages over energy, so counts and shares are approximate.", "A shell's centre is the mean energy of the middle 80% of its filled states, over all its element's atoms, and its marks are the means around their 10% and 90% points. Its count includes its share of the bonds, so a formally empty shell has one too.", "What a shell has below the lowest energy that is counted, as in the 2s bands of N, O and F, is left out, so its count can be short.", "In our tests against measurement (in arXiv:1505.05245 and arXiv:2007.11150), r²SCAN put the d states of Zn and Cd 1.6 to 3.2 eV too high.", "Energies are from the valence-band top, and states are counted down to −12 eV, or −17 for Bi 6s and Zn 3d. A shell may have gaps between its marks, so its centre is a mean and needn't be a level. Weight in a distant band can pull a mark far out, and the centre too.", "The U lowers the filled states of the shell that it acts on and raises the empty ones, so these figures depend on its size.", "The shares of the highest filled and the lowest empty state are means over any states that are degenerate with them. Those within 0.3 eV can differ, since a flatter band nearby can outweigh that state.", "The rest of the states lies in shells that aren't named, such as most elements' outer s, or in no orbital, as between the atoms. Most metals' empty p shells aren't projected on, so their neighbours' counts and shares take in part of that weight.", "These states are calculated without spin–orbit coupling, which would split Bi 6p.", "The remaining notes are on the crystal's structure and ground state.", "With spin–orbit coupling a gap in r²SCAN+U is usually too narrow, so it needn't be nearer the real one than the gap without.", "r²SCAN+U can choose the wrong magnetic order, or give one to a crystal that really has none.", "A U can give moments to a compound with one d electron that really has none, as it does the metal SrVO₃, and VO₂, whose ions really pair."], "caution": "The crystal's structure or ground state is in some doubt; see the notes after the results.", "values": {"filled_shells": {"Bi 6s": {"electrons_per_atom": 1.7, "centre_eV": -9.29, "lower_mark_eV": -10.8, "upper_mark_eV": -2.4}, "Bi 6p": {"electrons_per_atom": 1.4, "centre_eV": -4.49, "lower_mark_eV": -6.3, "upper_mark_eV": -1.9}, "Zn 3d": {"electrons_per_atom": 9.9, "centre_eV": -5.36, "lower_mark_eV": -6.3, "upper_mark_eV": -3.1}, "V 3d": {"electrons_per_atom": 3.0, "centre_eV": -3.41, "lower_mark_eV": -6.0, "upper_mark_eV": -0.1}, "O 2p": {"electrons_per_atom": 5.0, "centre_eV": -3.73, "lower_mark_eV": -6.4, "upper_mark_eV": -1.5}}, "shares_within_0.3_eV_of_the_valence_band_top_percent": {"V 3d": 65, "O 2p": 24, "Bi 6p": 8, "Bi 6s": 1, "the rest": 1}, "shares_within_0.3_eV_of_the_conduction_band_bottom_percent": {"Bi 6p": 67, "O 2p": 8, "V 3d": 6, "Bi 6s": 1, "the rest": 17}, "shares_of_the_highest_filled_state_percent": {"V 3d": 63, "O 2p": 28, "Bi 6p": 6, "Bi 6s": 2, "the rest": 1}, "shares_of_the_lowest_empty_state_percent": {"Bi 6p": 71, "V 3d": 5, "O 2p": 5, "Bi 6s": 1, "the rest": 18}}, "structure": {"cell": {"a": 7.605, "b": 7.467, "c": 6.011, "beta": 127.64}, "sites": [["Bi", "4b", 0, 0.2367, 0], ["Zn", "2a", 0.0541, 0, 0.5527], ["V", "2a", 0.5629, 0, 0.5966], ["O", "2a", 0.3922, 0, 0.7305], ["O", "2a", 0.3851, 0, 0.2432], ["O", "2a", 0.8702, 0, 0.7045], ["O", "2a", 0.8988, 0, 0.1598], ["O", "4b", 0.1351, 0.2531, 0.7267]], "relaxed_in": "r²SCAN+U (U = 1 eV on V)", "starting_structure": "a calculated one from the Alexandria database"}, "ground_state": {"method": "r²SCAN+U", "program": "our DFT code", "energy_above_hull_meV_per_atom": 28, "magnetic_order": "antiferromagnetic"}, "notes_on_the_results": {"notes": ["The remaining notes are on the crystal's structure and ground state.", "The electrons with a U may settle in several states, and this is the lowest that a search found in this cell."]}, "run_times": {"this_property": ["Our DFT code, r²SCAN+U single point with density of states (20 atoms, 80 k-points, 720-point k-mesh for the density of states, spin-polarised): 3.3 min on 16 vCPUs (AMD EPYC)."]}}